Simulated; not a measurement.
{"formula": "NaCrSi2O6", "space_group": "C2/c", "property": "orbital make-up of the electronic states", "method": {"name": "r²SCAN+U (U = 1 eV on Cr), with Löwdin's projections of the states", "program": "our DFT code", "known_error": "In our tests on eleven compounds of Cr to Ni, VASP's U, which acts on other orbitals than our DFT code's, gave the d states 1 to 9 points more of the valence edge, in one made the lowest empty state another band's, and moved the d states' centre up by up to 0.4 eV and the anion's p down by up to 0.6 in the five where those were compared, while another choice of orbitals often changes a share by 10 to 60% of itself."}, "notes": ["Our DFT code projects the states on free atoms' orbitals, made orthogonal by Löwdin's method, and our own script averages over energy, so counts and shares are approximate.", "A shell's centre is the mean energy of the middle 80% of its filled states, over all its element's atoms, and its marks are the means around their 10% and 90% points. Its count includes its share of the bonds, so a formally empty shell has one too.", "What a shell has below the lowest energy that is counted, as in the 2s bands of N, O and F, is left out, so its count can be short.", "Energies are from the valence-band top, and states are counted down to −12 eV. A shell may have gaps between its marks, so its centre is a mean and needn't be a level. Weight in a distant band can pull a mark far out, and the centre too.", "The U lowers the filled states of the shell that it acts on and raises the empty ones, so these figures depend on its size.", "The shares of the highest filled and the lowest empty state are means over any states that are degenerate with them. Those within 0.3 eV can differ, since a flatter band nearby can outweigh that state.", "The rest of the states lies in shells that aren't named, such as most elements' outer s, or in no orbital, as between the atoms. Most metals' empty p shells aren't projected on, so their neighbours' counts and shares take in part of that weight.", "The remaining notes are on the crystal's structure and ground state.", "In our tests on oxides, the gap in r²SCAN with a U missed measured ones by 0.5 eV on average, and was about as often too wide as too narrow.", "r²SCAN+U can choose the wrong magnetic order, or give one to a crystal that really has none."], "caution": "The crystal's structure or ground state is in some doubt; see the notes after the results.", "values": {"filled_shells": {"Cr 3d": {"electrons_per_atom": 4.0, "centre_eV": -2.17, "lower_mark_eV": -5.5, "upper_mark_eV": -0.2}, "Si 3p": {"electrons_per_atom": 0.9, "centre_eV": -5.43, "lower_mark_eV": -7.6, "upper_mark_eV": -2.5}, "O 2p": {"electrons_per_atom": 5.2, "centre_eV": -3.66, "lower_mark_eV": -6.9, "upper_mark_eV": -1.4}}, "shares_within_0.3_eV_of_the_valence_band_top_percent": {"Cr 3d": 54, "O 2p": 41, "Si 3p": 1, "the rest": 4}, "shares_within_0.3_eV_of_the_conduction_band_bottom_percent": {"Cr 3d": 72, "O 2p": 13, "Si 3p": 2, "the rest": 14}, "shares_of_the_highest_filled_state_percent": {"O 2p": 48, "Cr 3d": 48, "Si 3p": 1, "the rest": 3}, "shares_of_the_lowest_empty_state_percent": {"Cr 3d": 73, "O 2p": 9, "Si 3p": 2, "the rest": 16}, "other_spins_edge_below_the_valence_band_top_eV": 1.06, "other_spins_edge_above_the_conduction_band_bottom_eV": 0.86, "top_and_bottom_have_opposite_spins": false}, "structure": {"cell": {"a": 9.593, "b": 8.714, "c": 5.28, "beta": 107.68}, "sites": [["Na", "4e", 0, 0.2006, 0.25], ["Cr", "4e", 0, 0.5924, 0.25], ["Si", "8f", 0.2072, 0.0916, 0.7648], ["O", "8f", 0.114, 0.4201, 0.1375], ["O", "8f", 0.1393, 0.2589, 0.6944], ["O", "8f", 0.1467, 0.0097, 0.9899]], "relaxed_in": "r²SCAN+U (U = 1 eV on Cr)", "starting_structure": "a measured one from the Crystallography Open Database"}, "ground_state": {"method": "r²SCAN+U", "program": "our DFT code", "energy_above_hull_meV_per_atom": 0, "magnetic_order": "ferromagnetic", "kind_of_order_is_decided_in_this_method": false}, "notes_on_the_results": {"notes": ["The remaining notes are on the crystal's structure and ground state.", "The magnetic order is undecided, since the lowest states are too close to rank with confidence.", "The gap depends on the order: in r²SCAN+U and on the same k-points, another state, with opposed spins and no net moment, has a gap that is 0.12 eV wider."]}, "run_times": {"this_property": ["Our DFT code, r²SCAN+U single point with density of states (20 atoms, 80 k-points, 891-point k-mesh for the density of states, spin-polarised): 61 s on 16 vCPUs (AMD EPYC)."]}}